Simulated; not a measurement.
{"formula": "TaMoN", "space_group": "P4/nmm", "property": "surface energy and work function", "of": {"face": "(1 0 1)", "termination": "Ta, with MoN at 0.79 Å beneath it as cut"}, "method": {"name": "r²SCAN on a slab", "program": "dft", "known_error": "In our r²SCAN tests, work functions were 0.2 eV too low on average and up to 0.7 (37 faces of 16 crystals), and five elements' mean surface energies within 21% of measurement; compounds' are untested."}, "notes": ["The surface stress is rough: in our test on one face of a metal, it went from 0.8 to 1.9 N/m with the mesh and the thickness.", "The cut breaks 23.2 Ta–Mo (2.86 to 3.36 Å), 15.5 Mo–Mo (2.65 to 3.08 Å), 15.5 Ta–N (2.20 Å) and 15.5 Ta–Ta (3.08 to 3.39 Å) bonds per nm², for the two new faces together.", "The slab is bare and stoichiometric. A learned potential (PET-OMat) chose its cut and starting positions, from which r²SCAN relaxed it. A reconstruction may have been missed, and no other thickness was tried.", "The values leave out spin–orbit coupling."], "structure": {"origin_choice": 2, "cell": {"a": 3.077, "c": 7.814}, "sites": [["Ta", "2c", 0.25, 0.25, 0.1664], ["Mo", "2c", 0.25, 0.25, 0.597], ["N", "2c", 0.25, 0.25, 0.8768]], "relaxed_in": "r²SCAN", "starting_structure": "a measured one from the Crystallography Open Database", "slab": {"atoms": 30, "thickness_A": 14.3, "surface_cell": {"a": 3.08, "b": 8.4, "gamma": 90.0}}}, "values": {"surface_energy_J_per_m2": 3.43, "work_function_eV": 4.64, "tensile_surface_stress_averaged_over_directions_N_per_m": 1.7, "outer_atoms_move_out_from_slab_middle_A": {"Ta": -0.33}}, "ground_state": {"method": "r²SCAN", "program": "dft", "energy_above_hull_meV_per_atom": 19, "magnetic_order": "none"}, "notes_on_the_results": {"notes": ["Another cut of this face gives 3.32 J/m²."]}, "run_times": {"this_property": ["The learned potential PET-OMat, screening and relaxations of candidate slabs, 3 runs (at most 112 atoms): from 27 s (1 face) to 68 s (13 faces) on 16 vCPUs (Intel Xeon), summing to 2.1 min.", "r²SCAN relaxation in a fixed cell, 5 runs (cell with vacuum): from 14 s (12 atoms, 144 k-points, 5 steps) to 20 min (60 atoms, 30 k-points, 9 steps) on 16 vCPUs (AMD EPYC), summing to 24 min.", "r²SCAN single point, 4 runs: from 7 s (6 atoms, 2,916 k-points) to 21 s (6 atoms, 2,898 k-points) on 4 vCPUs (AMD EPYC), summing to 52 s.", "r²SCAN single point, 5 runs: from 10 s (12 atoms, 1,386 k-points) to 1.9 min (60 atoms, 63 k-points, cell with vacuum) on 16 vCPUs (AMD EPYC), summing to 3.9 min.", "Together these used 8.1 vCPU-hours.", "These runs were for 5 cuts of its faces together."]}}